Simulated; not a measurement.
{"formula": "Cs2SnAs2", "space_group": "Ibam", "property": "Mössbauer parameters", "of": {"nucleus": "119Sn"}, "method": {"name": "r²SCAN+rVV10", "program": "dft", "known_error": "In our tests its isomer shifts missed 27 measured ones by 0.12 mm/s on average, and its splittings were typically a quarter off, and too large for tin(II)."}, "notes": ["The parameters are for atoms at rest. Velocities are for the γ ray of 23.87 keV. The splitting has the sign of eQVzz, for the excited level's tabulated quadrupole moment Q of −132 mb (Stone, IAEA, INDC(NDS)-0833, 2021).", "The isomer shift is against CaSnO₃ or SnO₂, from the density at the nucleus by a straight line that is fitted to the measured shifts of 27 sites. How well it ranks similar crystals hasn't been tested.", "Spin–orbit coupling is left out, which can move the gradients at and beside Sn. In our tests it moved some heavy elements' by next to nothing, and Bi's in Bi₂Se₃ by over half.", "The remaining notes are on the crystal's structure and ground state.", "The gap in r²SCAN+rVV10 is typically 20 to 30% too narrow, by our tests."], "structure": {"cell": {"a": 7.707, "b": 14.698, "c": 6.932}, "sites": [["Cs", "8j", 0.1598, 0.3531, 0], ["Sn", "4a", 0, 0, 0.25], ["As", "8j", 0.1758, 0.099, 0]], "relaxed_in": "r²SCAN+rVV10", "starting_structure": "a measured one from the Crystallography Open Database"}, "values": {"sites": {"Sn": {"isomer_shift_mm_per_s": 1.74, "quadrupole_splitting_mm_per_s": 0.06, "Vzz_1e21_V_per_m2": -0.7, "asymmetry": 0.45, "Vzz_axis": "along c"}}}, "ground_state": {"method": "r²SCAN+rVV10", "program": "dft", "energy_above_hull_meV_per_atom": 0, "magnetic_order": "none"}, "notes_on_the_results": {"notes": ["By Löwdin's projections, Sn's valence shell holds 1.25 s and 2.24 p electrons, of which the p orbital along the axis of Vzz holds 0.72 electrons, and the two across it 0.76 each on average. These counts move charge from anions to cations, so they compare only between sites with like neighbours, and to about 0.03 electron. In our tests an imbalance of under 0.2 electron followed the gradient poorly. In a few test crystals an s electron was worth about +3.6 mm/s of shift, and a p electron −0.4."]}, "run_times": {"this_property": ["r²SCAN+rVV10 single point with electric field gradients (10 atoms, 96 k-points): 25 s on 4 vCPUs (AMD EPYC).", "r²SCAN+rVV10 single point (10 atoms, 96 k-points): 32 s on 4 vCPUs (AMD EPYC).", "Together these used 3.8 vCPU-minutes."]}}